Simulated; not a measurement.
{"formula": "AgBi2CuO2S2", "space_group": "P-4m2", "property": "large polarons", "method": {"name": "r²SCAN, by Fröhlich's model and Feynman's solution of it, from the band masses, the Born charges and the vibrations at Γ", "program": "dft", "known_error": "In our tests on six simple semiconductors and halides, the electrons' coupling lay within 20% of the value that follows from measurements in five (listed by Devreese, arXiv:cond-mat/0004497) and was half of it in CuCl (whose measured phonon we took from memory), and holes, edges of d or f bands and compounds of Pb, Bi or Po weren't tested."}, "notes": ["The values leave out spin–orbit coupling.", "The remaining notes are on the crystal's structure and ground state.", "r²SCAN binds monovalent Cu in oxides too weakly against divalent Cu and the metal, by about 0.1 eV for each Cu atom in our test against measurement. So it makes Cu₂O unstable against CuO and Cu, though the real one is stable.", "The ground state's two gaps alone don't show whether spin–orbit coupling has inverted the bands.", "r²SCAN puts Cu's and Ag's filled d levels too high, so such a compound's gap is typically 0.6 to 1.1 eV too narrow, and can close.", "With spin–orbit coupling a gap in r²SCAN is usually too narrow, unless the bands are inverted, so it needn't be nearer the real one than the gap without."], "caution": "Some of these results are doubtful; see the notes after them.", "structure": {"cell": {"a": 3.895, "c": 8.968}, "sites": [["Ag", "1a", 0, 0, 0], ["Bi", "2g", 0, 0.5, 0.3595], ["Cu", "1b", 0.5, 0.5, 0], ["O", "1c", 0.5, 0.5, 0.5], ["O", "1d", 0, 0, 0.5], ["S", "2g", 0, 0.5, 0.8153]], "relaxed_in": "r²SCAN", "starting_structure": "a calculated one from the Open Quantum Materials Database"}, "values": {"electron_frohlich_coupling": null, "electron_polaron_binding_meV": null, "electron_polaron_mass_m_e": null, "hole_frohlich_coupling": null, "hole_polaron_binding_meV": null, "hole_polaron_mass_m_e": null, "mean_longitudinal_polar_phonon_meV": null}, "ground_state": {"method": "r²SCAN", "program": "dft", "energy_above_hull_meV_per_atom": 38, "magnetic_order": "none"}, "notes_on_the_results": {"notes": ["A vibration at Γ is imaginary, at 96i cm⁻¹, so the crystal would distort. That vibration's kinetic energy is 72% S and 13% Cu. The model can't be solved with that vibration. ε∞, which doesn't depend on the vibrations, is 10.10."]}, "run_times": {"this_property": ["r²SCAN DFPT Γ-point phonons, permittivity and Born charges with their ground state (8 atoms, 192 k-points, further k-points of its own for the field's response): 60 s on 16 vCPUs (Intel Xeon).", "r²SCAN single point with band energies, 3 runs (8 atoms, 192 k-points): from 5 s (bands at 1 k-point) to 18 s (bands at 190 k-points) on 4 vCPUs (AMD EPYC), summing to 34 s.", "Together these used 18 vCPU-minutes."]}}